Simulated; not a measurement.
{"formula": "AgCd2GaTe4", "space_group": "I-42m", "property": "vacancy", "of": {"defect": "Te vacancy", "charge": 0}, "method": {"name": "r²SCAN+rVV10 supercell, relaxed in a fixed cell", "program": "dft", "known_error": "In 25 pure metals the vacancy's energy was 0.3 eV from the measured one on average and up to 1.1 eV off, and five vacancies other than O's in compounds with a gap were 0.2 to 1.1 eV too low; no alloy or metallic compound was checked, and of magnetic compounds only two oxides, whose O vacancies were 0.3 and 0.9 eV too high."}, "notes": ["It is in a supercell of 64 atoms that repeats every 12.8 Å.", "In the compound the chemical potential of Te is at most its element's, and wherever it is lower, the vacancy costs less by as much.", "Only the neutral defect was calculated, though in a crystal with a gap a charged one may cost less.", "The values leave out spin–orbit coupling.", "The remaining notes are on the crystal's structure and ground state.", "r²SCAN+rVV10 puts Cu's and Ag's filled d levels too high, so such a compound's gap is typically 0.6 to 1.1 eV too narrow, and can close.", "With spin–orbit coupling a gap in r²SCAN+rVV10 is usually too narrow, so it needn't be nearer the real one than the gap without."], "structure": {"cell": {"a": 6.424, "c": 12.54}, "sites": [["Ag", "2a", 0, 0, 0], ["Cd", "4d", 0, 0.5, 0.25], ["Ga", "2b", 0, 0, 0.5], ["Te", "8i", 0.2396, 0.2396, 0.3823]], "relaxed_in": "r²SCAN+rVV10", "starting_structure": "a guess, made by putting other elements into another crystal's structure, and relaxing or resizing it with learned potentials"}, "values": {"formation_energy_with_its_atom_put_in_its_element_eV": 2.6, "the_same_with_no_atom_moved_eV": 3.65, "element_as": "trigonal Te (space group P3_121)", "change_of_net_moment_muB": 0.0}, "ground_state": {"method": "r²SCAN+rVV10", "program": "dft", "energy_above_hull_meV_per_atom": 6, "magnetic_order": "none"}, "notes_on_the_results": {"notes": ["Relaxing moves the nearest atoms: 1 Ga by 0.53 Å inwards; 1 Ag by 0.57 Å outwards; 2 Cd by between 0.90 Å inwards and 0.64 Å outwards. The only distance that shortens by 0.4 Å or more, to under 3.6 Å, is Cd–Ga, from 4.49 to 2.77 Å.", "The crystal's gap in r²SCAN+rVV10 is 0.96 eV, and the vacancy leaves no level deep in it, and no free electrons or holes. Its filled levels lie in the valence band or near it, so any electrons that it frees lie that low, which doesn't rule out a deep donor.", "A learned potential (PET-OMat) gave DFT its first guess. It also pushed the atoms around this vacancy to look for other minima, and the lowest that it reached in that way led DFT to the form that counts. Such a search can miss a still lower one. Also relaxed: the same site from its first guess, 0.23 eV higher (its largest move is Ga's 0.92 Å); the same site from the undistorted crystal, 0.28 eV higher (its largest move is Ga's 0.85 Å and its shortest new contact is Cd–Ga at 3.50 Å)."]}, "run_times": {"this_property": ["The learned potential PET-OMat, relaxations of a supercell with a vacancy (63 atoms, 1 defect position): 68 s on 16 vCPUs (AMD EPYC).", "r²SCAN+rVV10 relaxation in a fixed cell, 4 runs (9 k-points): from 97 s (63 atoms, 8 steps) to 2.3 min (63 atoms, 9 steps) on 16 vCPUs (AMD EPYC), summing to 8.0 min.", "r²SCAN+rVV10 single point, 8 runs (63 atoms): from 47 s (9 k-points) to 3.3 min (9 k-points, spin-polarised) on 16 vCPUs (AMD EPYC), summing to 15 min.", "r²SCAN+rVV10 single point (8 atoms, 72 k-points): 11 s on 4 vCPUs (AMD EPYC).", "Together these used 6.3 vCPU-hours.", "Its runs, timed or not, include those on the perfect crystal, but not any shared ones behind its element's energy."]}}